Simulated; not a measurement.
{"formula": "DySe", "space_group": "Fm-3m", "property": "surface energy and work function", "of": {"face": "(1 0 0)", "termination": "DySe, with DySe at 2.86 Å beneath it as cut"}, "method": {"name": "r²SCAN on a slab", "program": "our DFT code", "known_error": "In our r²SCAN tests, work functions were 0.2 eV too low on average and up to 0.7 (37 faces of 16 crystals), and five elements' mean surface energies within 21% of measurement; compounds' are untested."}, "notes": ["The surface stress is rough: in our test on one face of a metal, it went from 0.8 to 1.9 N/m with the mesh and the thickness.", "The cut breaks 12.2 Dy–Se (2.87 Å) bonds per nm², for the two new faces together.", "The slab is bare and stoichiometric. A learned potential (PET-OMat) chose its cut and starting positions, from which r²SCAN relaxed it. A reconstruction may have been missed, and no other thickness was tried.", "The remaining notes are on the crystal's structure and ground state.", "Dy is calculated as trivalent, with its 4f electrons held in the core, so their moment and levels are left out. Its PAW file is pslibrary's, regenerated with an added f projector that was set by agreement with VASP."], "values": {"surface_energy_J_per_m2": 0.49, "work_function_eV": 2.72, "tensile_surface_stress_averaged_over_directions_N_per_m": 2.5, "outer_atoms_move_out_from_slab_middle_A": {"Se": 0.3, "Dy": -0.2}}, "structure": {"cell": {"a": 5.732}, "sites": [["Dy", "4a", 0, 0, 0], ["Se", "4b", 0.5, 0.5, 0.5]], "relaxed_in": "r²SCAN", "starting_structure": "a calculated one from the Materials Project", "slab": {"atoms": 10, "thickness_A": 14.3, "surface_cell": {"a": 4.05, "b": 4.05, "gamma": 90.0}}}, "ground_state": {"method": "r²SCAN", "program": "our DFT code", "energy_above_hull_meV_per_atom": 0, "magnetic_order_without_4f_moments": "none"}, "run_times": {"this_property": ["The learned potential PET-OMat, first guess at the structure, which DFT may not use (2 atoms): 15 s on 4 vCPUs (AMD EPYC).", "The learned potential PET-OMat, screening and relaxations of candidate slabs, 3 runs (at most 112 atoms): from 15 s (1 face) to 48 s (7 faces) on 16 vCPUs, summing to 85 s.", "Our DFT code, r²SCAN relaxation in a fixed cell (10 atoms, 81 k-points, cell with vacuum, 5 steps): 40 s on 4 vCPUs (Intel Xeon Platinum 8223CL).", "Our DFT code, r²SCAN relaxation in a fixed cell, 4 runs (cell with vacuum): from 11 s (10 atoms, 81 k-points, 5 steps) to 79 s (32 atoms, 35 k-points, 6 steps) on 16 vCPUs (AMD EPYC), summing to 2.6 min.", "Our DFT code, r²SCAN single point, 7 runs: from 20 s (10 atoms, 196 k-points, cell with vacuum) to 72 s (4 atoms, 2,240 k-points) on 4 vCPUs, summing to 4.8 min.", "Our DFT code, r²SCAN single point, 3 runs (cell with vacuum): from 31 s (16 atoms, 140 k-points) to 42 s (20 atoms, 112 k-points) on 16 vCPUs (AMD EPYC), summing to 1.9 min.", "Together these used 2.0 vCPU-hours.", "These runs were for 5 cuts of its faces together."]}}